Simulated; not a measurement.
{"material": "amorphous Al₀.₉Hf₀.₁O₁.₅₅ on monolayer MoTe₂", "family": "amorphous insulators on monolayer channels", "design": {"channel": "MoTe2", "host": "Al", "guest": "Hf", "share": 0.1, "nitrogen": 0}, "what": "one periodic stack of amorphous Al₀.₉Hf₀.₁O₁.₅₅ and monolayer MoTe₂, with two interfaces", "formula": "Al58Hf6Mo12H8O103Te24", "method": "A stack is periodic, with one perfect trigonal prismatic sheet of 12 formula units between the two faces of a film of the insulator. The film was melted and quenched alone by the learned potential PET-MAD, with every mass set to 25 u, and four hydrogens on each face, which extra anions balance (two H₂O in an oxide). Restraints kept it within 21 Å, the anions apart, and each hydrogen on an anion near its face. That potential, with D3's dispersion, laid the sheet on the film and set the stack's height. Then r²SCAN+rVV10 relaxed its atoms for up to about eight steps at Γ, and r²SCAN at one other k-point lined up the sheet and the film's middle by the potentials at their atoms. The insulator's edges are medians over 6 cells of the glass alone, which PET-MAD quenched and r²SCAN relaxed. They are from PBE0 with 1/ε∞ of exact exchange, in one snapshot of PET-MAD's zero-point and 300 K vibrations. The sheet is cut from the 2H crystal, as r²SCAN+rVV10 relaxes that. Its edges are the free sheet's in HSE06, each moved as spin–orbit coupling moves r²SCAN's. The code is our DFT code, but for the crystal, the spin–orbit shifts and the glass's ε∞, which are VASP's.", "check_against_measurements": {"summary": "This method failed its check, against 20 barriers for holes by photoemission on MoS₂ and WS₂ of one or more layers. A change of insulator was 1.31 eV off (root mean square), where 0.5 was allowed and predicting no change gives 1.28. The values were 1.0 eV off, and the worst, one each of TiO₂ and ZnO, 2.5 eV. Three changes of channel on silica were 0.95 eV off, against 0.57. Six conduction edges by internal photoemission were from 0.4 eV too low to 1.4 eV too high. These figures are from before hydrogen was tethered to the anions in the melt. The channel's gap, which the barrier for electrons subtracts, is unchecked, as are the density, the permittivity and the bonds.", "properties": {}}, "caveats": ["The barriers rest on the dipoles of the film's faces, which the potential and the assumed amount of hydrogen set, and the standard errors leave that out. The potential feels no long-range field, and nothing keeps a film unpolarised. So a stack's barriers are for the film's middle, between faces whose own can differ by 2 eV. An insulator that is grown on a sheet may meet it quite differently, and its screening of the sheet's gap isn't included.", "A stack has a gap if r²SCAN gives it over 0.3 eV at its one k-point. The others are averaged in, and the mean is unsound if they are the majority.", "By our own rule, a cell is partly crystallised if its cations' strongest Bragg peak is over half a perfect crystal's. Glassy ones have 0.15 to 0.4 of it, and some lie between.", "The hybrid's gaps of these glasses can miss those of real films by about 2 eV either way. Silica's is 9.9 eV against a measured 8.9 (Afanas'ev and Stesmans, 2000).", "The quick quench leaves defects in some films, such as molecules of water, or silicon with under four anions."], "this_stack": {"electron_barrier_ev": 1.746, "hole_barrier_ev": 3.988, "r2scan_gap_at_one_k_point_ev": 1.52}, "mean_of_all_stacks": {"electron_barrier_ev": 1.473, "hole_barrier_ev": 4.26, "percent_with_a_gap": 100.0}, "partly_crystallised": false, "strongest_bragg_peak_of_the_cations": 0.165, "closest_pair_across_without_hydrogen": {"atoms": "Te–O", "angstrom": 3.13}, "hydrogens_on_no_anion": 0, "oxygens_with_two_or_more_hydrogens": 1, "quench_ps": 14.1, "structure_from_learned_potential": {"lattice_angstrom": [[12.271, 0.0, 0.0], [-6.135, 10.627, 0.0], [0.0, 0.0, 26.528]], "sites_fractional": [["Mo", 0.1434, 0.6653, 0.0706], ["Te", 0.8136, 0.3332, 0.0044], ["Te", 0.8112, 0.3328, 0.1404], ["Mo", 0.3119, 0.0013, 0.0705], ["Te", 0.9777, 0.666, 0.0034], ["Te", 0.9796, 0.6679, 0.1397], ["Mo", 0.146, 0.1659, 0.072], ["Te", 0.8128, 0.8334, 0.0036], ["Te", 0.8117, 0.8339, 0.138], ["Mo", 0.3131, 0.4998, 0.072], ["Te", 0.9789, 0.1675, 0.0046], ["Te", 0.9785, 0.1646, 0.1395], ["Mo", 0.4804, 0.8328, 0.0701], ["Te", 0.1446, 0.4976, 0.005], ["Te", 0.1463, 0.5012, 0.1394], ["Mo", 0.4798, 0.3332, 0.072], ["Te", 0.1449, 1.0, 0.0031], ["Te", 0.1456, 0.999, 0.1396], ["Mo", 0.6455, 0.6663, 0.071], ["Te", 0.3128, 0.3326, 0.0041], ["Te", 0.3128, 0.3327, 0.1395], ["Mo", 0.8114, 0.9999, 0.0711], ["Te", 0.4783, 0.6643, 0.003], ["Te", 0.4803, 0.6677, 0.1389], ["Mo", 0.6461, 0.1665, 0.0718], ["Te", 0.3117, 0.8327, 0.003], ["Te", 0.3117, 0.8326, 0.1356], ["Mo", 0.8132, 0.5, 0.0721], ["Te", 0.4803, 0.1676, 0.0037], ["Te", 0.4781, 0.1654, 0.1394], ["Mo", 0.9796, 0.8337, 0.0714], ["Te", 0.6466, 0.4989, 0.0041], ["Te", 0.6464, 0.5011, 0.1396], ["Mo", 0.9784, 0.3329, 0.0729], ["Te", 0.6464, 0.0008, 0.003], ["Te", 0.6446, 0.9984, 0.1391], ["O", 0.4336, 0.0283, 0.3766], ["O", 0.5632, 0.7362, 0.6845], ["O", 0.7955, 0.9458, 0.8103], ["O", 0.1508, 0.4155, 0.6058], ["O", 0.1123, 0.075, 0.6891], ["O", 0.5493, 0.2791, 0.4642], ["O", 0.8027, 0.6294, 0.4359], ["Al", 0.8619, 0.0283, 0.4128], ["O", 0.7237, 0.2863, 0.6993], ["O", 0.9163, 0.4652, 0.4759], ["Al", 0.3848, 0.3825, 0.7982], ["Al", 0.6845, 0.372, 0.8177], ["Al", 0.5654, 0.4756, 0.3065], ["O", 0.895, 0.3284, 0.6237], ["Al", 0.4114, 0.9352, 0.3153], ["Al", 0.7727, 0.7709, 0.2872], ["O", 0.1593, 0.4829, 0.3041], ["O", 0.2236, 0.6534, 0.5276], ["Al", 0.1167, 0.7477, 0.3463], ["O", 0.4658, 0.4794, 0.4551], ["Al", 0.101, 0.329, 0.4182], ["O", 0.1476, 0.4094, 0.4773], ["Al", 0.6371, 0.1531, 0.7418], ["Al", 0.7335, 0.2747, 0.6336], ["O", 0.3967, 0.4153, 0.3152], ["O", 0.6135, 0.642, 0.2907], ["Al", 0.025, 0.4617, 0.3341], ["O", 0.361, 0.8589, 0.2479], ["Al", 0.3072, 0.0208, 0.5798], ["O", 0.8733, 0.0229, 0.7235], ["O", 0.2241, 0.331, 0.8142], ["O", 0.9609, 0.7147, 0.5856], ["Al", 0.2386, 0.575, 0.4738], ["O", 0.1936, 0.4966, 0.8802], ["O", 0.4429, 0.2331, 0.3726], ["Al", 0.3332, 0.9732, 0.7004], ["O", 0.4288, 0.5372, 0.8471], ["Al", 0.4867, 0.2504, 0.7309], ["O", 0.2416, 0.3877, 0.3826], ["O", 0.129, 0.0072, 0.5838], ["O", 0.3475, 0.2407, 0.7572], ["O", 0.0769, 0.8031, 0.6761], ["Hf", 0.5517, 0.2613, 0.5372], ["O", 0.1206, 0.1357, 0.8944], ["O", 0.5193, 0.8899, 0.6391], ["O", 0.4462, 0.4801, 0.6409], ["O", 0.7029, 0.1222, 0.6186], ["O", 0.7232, 0.947, 0.4566], ["O", 0.5488, 0.408, 0.8269], ["Al", 0.7357, 0.4369, 0.7098], ["O", 0.7942, 0.0827, 0.3651], ["O", 0.9547, 0.8336, 0.7644], ["Hf", 0.9476, 0.6105, 0.4366], ["O", 0.6992, 0.8287, 0.5897], ["O", 0.6246, 0.7369, 0.3907], ["Al", 0.5026, 0.8487, 0.7073], ["O", 0.7134, 0.2348, 0.5273], ["Al", 0.5596, 0.004, 0.5909], ["Al", 0.8207, 0.2316, 0.3888], ["Al", 0.1513, 0.8736, 0.4633], ["O", 0.6353, 0.7342, 0.5003], ["O", 0.8273, 0.2051, 0.4529], ["O", 0.5779, 0.3958, 0.6961], ["Al", 0.9996, 0.8683, 0.3573], ["O", 0.5425, 0.4299, 0.555], ["O", 0.3523, 0.1611, 0.5395], ["Al", 0.3358, 0.7101, 0.3782], ["Al", 0.3307, 0.0864, 0.346], ["Al", 0.046, 0.4555, 0.6348], ["O", 0.0196, 0.1632, 0.4254], ["O", 0.3414, 0.8351, 0.705], ["O", 0.4086, 0.6586, 0.4844], ["O", 0.8927, 0.9133, 0.5359], ["O", 0.0739, 0.6021, 0.6092], ["Al", 0.964, 0.5225, 0.7486], ["Al", 0.5531, 0.1985, 0.41], ["O", 0.8843, 0.5471, 0.6863], ["Al", 0.9874, 0.6595, 0.6427], ["O", 0.068, 0.5025, 0.6998], ["O", 0.4802, 0.086, 0.5778], ["O", 0.7972, 0.4765, 0.7718], ["O", 0.9837, 0.3458, 0.3816], ["O", 0.3009, 0.9019, 0.4628], ["Hf", 0.2365, 0.647, 0.7257], ["O", 0.995, 0.26, 0.8412], ["O", 0.4637, 0.8223, 0.4172], ["Al", 0.583, 0.4525, 0.6233], ["O", 0.832, 0.7469, 0.3448], ["O", 0.4796, 0.1086, 0.7098], ["Al", 0.9567, 0.0381, 0.6696], ["O", 0.95, 0.9544, 0.3963], ["Al", 0.2912, 0.4773, 0.3258], ["Al", 0.1191, 0.7113, 0.5539], ["O", 0.6166, 0.9928, 0.7348], ["Al", 0.1126, 0.9526, 0.6464], ["O", 0.5937, 0.4977, 0.3722], ["Al", 0.6907, 0.0137, 0.3112], ["O", 0.65, 0.3456, 0.6087], ["O", 0.401, 0.6415, 0.3379], ["Al", 0.8694, 0.3217, 0.5014], ["O", 0.2771, 0.7923, 0.3429], ["O", 0.3149, 0.5746, 0.6755], ["O", 0.7185, 0.8815, 0.298], ["O", 0.1253, 0.1922, 0.5323], ["Al", 0.457, 0.5737, 0.6938], ["Al", 0.1924, 0.1002, 0.7477], ["Hf", 0.4028, 0.3672, 0.3967], ["O", 0.8793, 0.3822, 0.2952], ["O", 0.4345, 0.7403, 0.7598], ["Hf", 0.8313, 0.7669, 0.5938], ["O", 0.9904, 0.4323, 0.7954], ["O", 0.3593, 0.0345, 0.2901], ["Al", 0.6986, 0.2914, 0.3045], ["O", 0.2414, 0.861, 0.5672], ["O", 0.0638, 0.822, 0.3073], ["Al", 0.0755, 0.8145, 0.7437], ["Al", 0.8573, 0.1754, 0.5875], ["O", 0.5753, 0.0784, 0.4499], ["O", 0.9645, 0.2868, 0.5403], ["O", 0.0924, 0.6821, 0.7577], ["Hf", 0.4884, 0.5455, 0.5201], ["Al", 0.3195, 0.5041, 0.6119], ["O", 0.2395, 0.5478, 0.7849], ["Al", 0.8694, 0.2921, 0.8245], ["Al", 0.3897, 0.7461, 0.5373], ["O", 0.7669, 0.0511, 0.5403], ["O", 0.3129, 0.4391, 0.5485], ["O", 0.0557, 0.7255, 0.4936], ["O", 0.683, 0.143, 0.2867], ["Al", 0.1131, 0.0843, 0.4169], ["O", 0.1755, 0.0412, 0.3648], ["O", 0.8797, 0.7942, 0.2411], ["Al", 0.1256, 0.4221, 0.8229], ["Al", 0.7121, 0.6503, 0.3903], ["Al", 0.5671, 0.7516, 0.3271], ["Al", 0.9188, 0.9483, 0.7775], ["Al", 0.1351, 0.3436, 0.5409], ["Al", 0.0195, 0.05, 0.5634], ["O", 0.2821, 0.0172, 0.6474], ["Al", 0.7396, 0.8952, 0.5259], ["Al", 0.4025, 0.6092, 0.7943], ["Al", 0.6957, 0.0873, 0.4885], ["Al", 0.2362, 0.159, 0.5019], ["O", 0.6322, 0.3832, 0.2872], ["O", 0.0699, 0.8019, 0.4035], ["O", 0.5838, 0.2445, 0.7797], ["Al", 0.4357, 0.9466, 0.432], ["O", 0.2617, 0.2264, 0.4412], ["O", 0.5317, 0.8916, 0.3215], ["O", 0.1338, 0.0067, 0.4731], ["Al", 0.5615, 0.7778, 0.6214], ["O", 0.4425, 0.5136, 0.7548], ["O", 0.0745, 0.0817, 0.7916], ["O", 0.9523, 0.1102, 0.6125], ["O", 0.9325, 0.8928, 0.6452], ["O", 0.7691, 0.3303, 0.8567], ["O", 0.4323, 0.6638, 0.5846], ["Al", 0.76, 0.0266, 0.7659], ["O", 0.5211, 0.8985, 0.5369], ["O", 0.2207, 0.9684, 0.7471], ["O", 0.2103, 0.6073, 0.4142], ["O", 0.0106, 0.5866, 0.3613], ["Al", 0.5729, 0.78, 0.4464], ["Al", 0.0939, 0.1916, 0.8395], ["O", 0.7068, 0.6094, 0.6251], ["O", 0.7, 0.267, 0.3732], ["O", 0.7732, 0.1739, 0.7808], ["H", 0.8907, 0.3388, 0.267], ["H", 0.2972, 0.7709, 0.2473], ["H", 0.3187, 0.909, 0.2433], ["H", 0.9537, 0.7971, 0.2566], ["H", 0.5668, 0.48, 0.8477], ["H", 0.1089, 0.1695, 0.9251], ["H", 0.3611, 0.5163, 0.8717], ["H", 0.1493, 0.4601, 0.911]]}, "structure_after_r2scan": {"lattice_angstrom": [[12.271, 0.0, 0.0], [-6.135, 10.627, 0.0], [0.0, 0.0, 26.528]], "sites_fractional": [["Mo", 0.0855, 0.6477, 0.075], ["Te", 0.7588, 0.3197, 0.0098], ["Te", 0.7583, 0.3192, 0.1432], ["Mo", 0.2593, 0.9928, 0.0753], ["Te", 0.9234, 0.6526, 0.0072], ["Te", 0.9257, 0.6529, 0.145], ["Mo", 0.0887, 0.1494, 0.0762], ["Te", 0.7589, 0.8193, 0.0095], ["Te", 0.7576, 0.8197, 0.1424], ["Mo", 0.2593, 0.4903, 0.0763], ["Te", 0.9255, 0.1531, 0.0076], ["Te", 0.9248, 0.1517, 0.1448], ["Mo", 0.4293, 0.8196, 0.0755], ["Te", 0.0908, 0.4842, 0.0081], ["Te", 0.0915, 0.4866, 0.1444], ["Mo", 0.4298, 0.3197, 0.0764], ["Te", 0.0907, 0.9852, 0.0076], ["Te", 0.0926, 0.9866, 0.1448], ["Mo", 0.5881, 0.6498, 0.076], ["Te", 0.2601, 0.3205, 0.0102], ["Te", 0.2592, 0.3197, 0.1428], ["Mo", 0.7585, 0.9896, 0.0757], ["Te", 0.4253, 0.6526, 0.0072], ["Te", 0.4255, 0.6539, 0.1446], ["Mo", 0.5884, 0.1497, 0.0762], ["Te", 0.2582, 0.8201, 0.0091], ["Te", 0.2556, 0.8195, 0.1392], ["Mo", 0.7594, 0.4899, 0.0765], ["Te", 0.4268, 0.1547, 0.0071], ["Te", 0.4255, 0.153, 0.1451], ["Mo", 0.9284, 0.819, 0.0766], ["Te", 0.5928, 0.4864, 0.008], ["Te", 0.5925, 0.4871, 0.1449], ["Mo", 0.9278, 0.3184, 0.0764], ["Te", 0.5923, 0.987, 0.0073], ["Te", 0.5921, 0.986, 0.1444], ["O", 0.4467, 0.0334, 0.3755], ["O", 0.5722, 0.7373, 0.6839], ["O", 0.8074, 0.9511, 0.8099], ["O", 0.1613, 0.4174, 0.6047], ["O", 0.1228, 0.0771, 0.6889], ["O", 0.5596, 0.2817, 0.4629], ["O", 0.8144, 0.6316, 0.4342], ["Al", 0.8745, 0.0324, 0.4116], ["O", 0.7337, 0.2877, 0.6979], ["O", 0.9308, 0.4694, 0.4738], ["Al", 0.3946, 0.3849, 0.7986], ["Al", 0.6943, 0.375, 0.8174], ["Al", 0.5776, 0.4798, 0.3047], ["O", 0.9056, 0.3299, 0.6227], ["Al", 0.4229, 0.9379, 0.3123], ["Al", 0.7855, 0.7782, 0.2856], ["O", 0.1714, 0.4869, 0.3027], ["O", 0.2342, 0.6563, 0.5264], ["Al", 0.1288, 0.7514, 0.3446], ["O", 0.4759, 0.4828, 0.4539], ["Al", 0.1126, 0.3338, 0.4165], ["O", 0.1586, 0.4124, 0.476], ["Al", 0.6474, 0.1558, 0.7409], ["Al", 0.7441, 0.2765, 0.6321], ["O", 0.4091, 0.4203, 0.3139], ["O", 0.6269, 0.6469, 0.2897], ["Al", 0.0367, 0.4654, 0.3323], ["O", 0.3833, 0.8487, 0.2485], ["Al", 0.3174, 0.0235, 0.5791], ["O", 0.8844, 0.0266, 0.7229], ["O", 0.2336, 0.3323, 0.8145], ["O", 0.972, 0.7188, 0.5848], ["Al", 0.2496, 0.5779, 0.4726], ["O", 0.2055, 0.4996, 0.8803], ["O", 0.4535, 0.2365, 0.371], ["Al", 0.3431, 0.9748, 0.7], ["O", 0.4362, 0.5371, 0.8467], ["Al", 0.4961, 0.2524, 0.7303], ["O", 0.2533, 0.3918, 0.3812], ["O", 0.14, 0.0105, 0.5835], ["O", 0.3573, 0.2425, 0.7571], ["O", 0.086, 0.8053, 0.6756], ["Hf", 0.5622, 0.2634, 0.5359], ["O", 0.121, 0.1345, 0.8951], ["O", 0.5296, 0.8921, 0.6391], ["O", 0.4559, 0.4816, 0.6397], ["O", 0.7134, 0.1241, 0.6171], ["O", 0.7357, 0.9502, 0.4554], ["O", 0.5579, 0.4102, 0.8264], ["Al", 0.7455, 0.4382, 0.7087], ["O", 0.8062, 0.0865, 0.3645], ["O", 0.964, 0.8357, 0.7639], ["Hf", 0.9604, 0.6145, 0.4347], ["O", 0.7097, 0.8324, 0.5889], ["O", 0.635, 0.7387, 0.3899], ["Al", 0.5127, 0.8503, 0.7072], ["O", 0.7257, 0.239, 0.526], ["Al", 0.5686, 0.0054, 0.5907], ["Al", 0.8323, 0.2354, 0.3874], ["Al", 0.1619, 0.8768, 0.4621], ["O", 0.6468, 0.7377, 0.4993], ["O", 0.8394, 0.2093, 0.4516], ["O", 0.5874, 0.3969, 0.6949], ["Al", 0.012, 0.8728, 0.3559], ["O", 0.5518, 0.4302, 0.5536], ["O", 0.3625, 0.1624, 0.5382], ["Al", 0.3482, 0.714, 0.377], ["Al", 0.3425, 0.0891, 0.3439], ["Al", 0.0564, 0.4576, 0.6336], ["O", 0.0326, 0.1681, 0.4236], ["O", 0.3515, 0.8366, 0.7047], ["O", 0.4192, 0.6608, 0.4839], ["O", 0.904, 0.9159, 0.5353], ["O", 0.0833, 0.6036, 0.6077], ["Al", 0.9739, 0.5238, 0.7477], ["Al", 0.5634, 0.2012, 0.4084], ["O", 0.8941, 0.5487, 0.6849], ["Al", 0.9979, 0.6618, 0.6417], ["O", 0.0783, 0.5044, 0.6987], ["O", 0.4907, 0.0886, 0.5775], ["O", 0.8072, 0.4777, 0.7706], ["O", 0.9952, 0.35, 0.3802], ["O", 0.3123, 0.9072, 0.4613], ["Hf", 0.2465, 0.6485, 0.7255], ["O", 0.0047, 0.2633, 0.8406], ["O", 0.4745, 0.825, 0.417], ["Al", 0.5927, 0.4542, 0.6219], ["O", 0.844, 0.7519, 0.3434], ["O", 0.4891, 0.1102, 0.7097], ["Al", 0.9677, 0.0411, 0.6691], ["O", 0.9622, 0.9583, 0.3953], ["Al", 0.3032, 0.481, 0.3241], ["Al", 0.1302, 0.7146, 0.5526], ["O", 0.627, 0.9951, 0.7346], ["Al", 0.1231, 0.955, 0.646], ["O", 0.6054, 0.5017, 0.3708], ["Al", 0.7011, 0.0163, 0.311], ["O", 0.6614, 0.3486, 0.6075], ["O", 0.4128, 0.6456, 0.3364], ["Al", 0.8819, 0.3261, 0.5001], ["O", 0.2895, 0.7965, 0.3422], ["O", 0.3245, 0.576, 0.6747], ["O", 0.7291, 0.8859, 0.2974], ["O", 0.1366, 0.195, 0.5312], ["Al", 0.4665, 0.5743, 0.6931], ["Al", 0.2022, 0.1019, 0.7479], ["Hf", 0.4148, 0.3714, 0.3948], ["O", 0.8903, 0.3846, 0.2942], ["O", 0.4439, 0.7418, 0.7597], ["Hf", 0.842, 0.7705, 0.5929], ["O", 0.0013, 0.4358, 0.7949], ["O", 0.3706, 0.0358, 0.2884], ["Al", 0.7096, 0.2939, 0.3033], ["O", 0.2523, 0.8635, 0.5669], ["O", 0.0754, 0.8257, 0.3062], ["Al", 0.0844, 0.8159, 0.7432], ["Al", 0.8683, 0.178, 0.5863], ["O", 0.5867, 0.0814, 0.4494], ["O", 0.9758, 0.2896, 0.5392], ["O", 0.1021, 0.6839, 0.7568], ["Hf", 0.4999, 0.5483, 0.519], ["Al", 0.3298, 0.5062, 0.6107], ["O", 0.2486, 0.5485, 0.7843], ["Al", 0.88, 0.2957, 0.824], ["Al", 0.4006, 0.7482, 0.5366], ["O", 0.7794, 0.0548, 0.5387], ["O", 0.3237, 0.4419, 0.5472], ["O", 0.0669, 0.729, 0.4925], ["O", 0.6907, 0.144, 0.2869], ["Al", 0.1252, 0.0884, 0.4153], ["O", 0.1871, 0.0451, 0.3632], ["O", 0.8978, 0.8162, 0.2403], ["Al", 0.1355, 0.4246, 0.8233], ["Al", 0.7243, 0.6541, 0.3886], ["Al", 0.5792, 0.7553, 0.326], ["Al", 0.9294, 0.9513, 0.7774], ["Al", 0.1462, 0.3464, 0.5396], ["Al", 0.0312, 0.0531, 0.5625], ["O", 0.2927, 0.0191, 0.6468], ["Al", 0.751, 0.8987, 0.5248], ["Al", 0.4115, 0.6104, 0.7941], ["Al", 0.7085, 0.0923, 0.4873], ["Al", 0.2479, 0.1626, 0.5004], ["O", 0.6442, 0.3868, 0.2867], ["O", 0.0817, 0.8051, 0.4022], ["O", 0.5955, 0.2489, 0.7784], ["Al", 0.4473, 0.9503, 0.4307], ["O", 0.274, 0.2301, 0.4398], ["O", 0.5429, 0.8947, 0.3223], ["O", 0.1447, 0.0102, 0.4717], ["Al", 0.5719, 0.7803, 0.6208], ["O", 0.4501, 0.5144, 0.7542], ["O", 0.0849, 0.0841, 0.7916], ["O", 0.9636, 0.1126, 0.6115], ["O", 0.9424, 0.8955, 0.6447], ["O", 0.7794, 0.3335, 0.8559], ["O", 0.4422, 0.6665, 0.5841], ["Al", 0.7716, 0.0311, 0.7655], ["O", 0.5319, 0.9004, 0.5371], ["O", 0.2301, 0.9698, 0.7464], ["O", 0.223, 0.61, 0.4129], ["O", 0.0226, 0.5904, 0.3599], ["Al", 0.585, 0.7833, 0.4453], ["Al", 0.1024, 0.1939, 0.8398], ["O", 0.716, 0.6118, 0.6229], ["O", 0.712, 0.2713, 0.3725], ["O", 0.784, 0.1782, 0.7797], ["H", 0.9038, 0.349, 0.2639], ["H", 0.3394, 0.7579, 0.2511], ["H", 0.3276, 0.8716, 0.2308], ["H", 0.9709, 0.8144, 0.2543], ["H", 0.5767, 0.4809, 0.8483], ["H", 0.1113, 0.1689, 0.9261], ["H", 0.3701, 0.518, 0.872], ["H", 0.1609, 0.4801, 0.9117]]}, "definitions": "The barrier for holes is the channel's valence edge less the insulator's, and that for electrons is the insulator's conduction edge less the channel's. By our own rule, the glass's valence edge passes over one filled level for every 20 anions, which in oxides usually puts it 0.2 to 0.7 eV under the highest, and with nitrogen can put it further. Its conduction edge passes over up to as many empty levels that are spread over fewer than ten atoms.", "run_times": ["r²SCAN and HSE06 on the channel in our DFT code, 2 runs (3 to 12 atoms): 17 to 235 s each on 16 vCPUs (AMD EPYC, Intel Xeon).", "melt, quench and vibrations of the glass with PET-MAD, 6 runs (120 atoms): 1,011 to 3,952 s each on 4 vCPUs (AMD EPYC, Intel Xeon).", "r²SCAN relaxation of the glass in our DFT code, 6 runs (120 atoms): 106 to 282 s each on 16 vCPUs (AMD EPYC, Intel Xeon).", "levels of the glass in our DFT code, once with HSE06 and twice with dielectric-dependent PBE0, 6 runs (120 atoms): 231 to 403 s each on 16 vCPUs (AMD EPYC, Intel Xeon).", "melt and quench of the film with PET-MAD, 16 runs (175 atoms): 2,437 to 3,177 s each on 4 vCPUs (AMD EPYC).", "relaxation of the sheet on the film with PET-MAD and D3, 16 runs (211 atoms): 517 to 1,259 s each on 4 vCPUs (AMD EPYC).", "r²SCAN+rVV10 relaxation of the stack in our DFT code, 16 runs (211 atoms): 103 to 193 s each on 16 vCPUs (AMD EPYC, Intel Xeon)."]}